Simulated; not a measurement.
{"formula": "Ca3SnSe4", "space_group": "P4/mmm", "property": "phonon spectrum", "method": {"name": "harmonic phonons by finite displacements in r²SCAN+rVV10", "program": "The DFT code for the forces and phonopy 4.13 for the interpolation, with our own scripts for the force constants and sums", "known_error": "In our tests of r²SCAN on insulators without moments, the highest optical frequency at Γ, without any longitudinal shift, was typically 1.3% from the measured one (91 crystals) and the entropy at 298 K 1.2% (62), with nine in ten within about 6 and 4%, but one soft polar mode was 30% too low."}, "notes": ["The force constants are from frozen waves at 8 distinct wavevectors, on a superlattice that is at least 11 Å across.", "The LO–TO splitting is from Born charges and ε∞ found by perturbation theory with r²SCAN.", "The optical frequencies at Γ are without the shift of the longitudinal modes.", "The sums over the modes are given whether or not the crystal survives to each temperature, and leave out anharmonicity and thermal expansion.", "An instability between the calculated wavevectors could be missed, as could a weak one to a uniform strain.", "The Debye temperature is that of a Debye spectrum with the same mean frequency, and can lie far from the usual one, which rests on the sound waves.", "The dispersion's lines are in the reciprocal axes of the conventional cell, and run from Γ up to the wave that doubles the primitive cell. A point with * is interpolated, which is least sure for the lowest branches, and can make a real mode imaginary. At ζ = 0 the longitudinal modes have their shift for that direction.", "The values leave out spin–orbit coupling."], "caution": "Some of these results are doubtful; see the notes after them.", "structure": {"cell": {"a": 4.193, "c": 11.908}, "sites": [["Ca", "1a", 0, 0, 0], ["Ca", "2h", 0.5, 0.5, 0.2494], ["Sn", "1b", 0, 0, 0.5], ["Se", "1c", 0.5, 0.5, 0], ["Se", "1d", 0.5, 0.5, 0.5], ["Se", "2g", 0, 0, 0.2478]], "relaxed_in": "r²SCAN+rVV10", "starting_structure": "a calculated one, made by putting other elements into a structure from the Materials Project or the Crystallography Open Database and relaxing it with the learned potential PET-OMat"}, "values": {"has_imaginary_modes": null, "highest_frequency_cm-1": 252, "optical_frequencies_at_gamma_cm-1": [29, 29, 48, 48, 58, 58, 78, 78, 83, 114, 136, 151, 182, 182, 185, 185, 186, 186, 186, 203, 206], "highest_longitudinal_frequency_at_gamma_cm-1": 252, "frequencies_at_zone_boundary_cm-1": {"M": [8, 8, 62, 62, 65, 80, 96, 96, 96, 109, 109, 122, 122, 135, 138, 176, 184, 186, 188, 188, 193, 193, 196, 196], "A": [8, 8, 64, 64, 76, 94, 94, 105, 109, 110, 110, 112, 116, 122, 122, 182, 184, 188, 188, 193, 193, 193, 196, 196], "Z": [28, 28, 31, 31, 32, 32, 62, 62, 62, 78, 78, 78, 127, 133, 144, 182, 182, 185, 185, 186, 186, 192, 223, 248], "X": [69, 76, 90, 92, 117, 120, 121, 121, 121, 128, 132, 142, 148, 154, 154, 154, 156, 158, 176, 176, 185, 224, 241, 243], "R": [74, 76, 99, 103, 103, 112, 120, 121, 121, 132, 133, 142, 150, 150, 153, 154, 154, 154, 170, 179, 194, 227, 241, 242]}, "dispersion_cm-1": {"(ζ, 0, 0)": {"ζ = 0": [0, 0, 0, 29, 48, 48, 58, 58, 78, 78, 83, 100, 114, 136, 151, 182, 185, 185, 186, 186, 186, 203, 206, 220], "ζ = 1/8*": [21, 32, 44, 47, 64, 65, 67, 67, 84, 90, 94, 108, 112, 139, 144, 174, 180, 181, 182, 183, 187, 213, 215, 223], "ζ = 1/4*": [43, 51, 73, 74, 84, 86, 94, 98, 101, 103, 116, 121, 126, 139, 145, 173, 174, 174, 175, 178, 187, 217, 228, 233], "ζ = 3/8*": [61, 69, 82, 98, 101, 107, 108, 114, 121, 122, 124, 137, 141, 150, 154, 161, 163, 164, 175, 176, 186, 221, 237, 240], "ζ = 1/2": [69, 76, 90, 92, 117, 120, 121, 121, 121, 128, 132, 142, 148, 154, 154, 154, 156, 158, 176, 176, 185, 224, 241, 243]}, "(ζ, ζ, 0)": {"ζ = 0": [0, 0, 0, 29, 48, 48, 58, 58, 78, 78, 83, 100, 114, 136, 151, 182, 185, 185, 186, 186, 186, 203, 206, 220], "ζ = 1/8*": [30, 32, 52, 58, 71, 72, 73, 85, 88, 97, 105, 111, 116, 140, 141, 171, 174, 183, 186, 187, 188, 210, 217, 223], "ζ = 1/4": [51, 54, 66, 77, 82, 91, 100, 102, 106, 122, 126, 134, 136, 145, 147, 165, 172, 185, 186, 189, 192, 197, 215, 219], "ζ = 3/8*": [46, 60, 65, 77, 83, 91, 92, 94, 105, 117, 118, 123, 137, 143, 146, 172, 179, 184, 188, 189, 192, 195, 201, 201], "ζ = 1/2": [8, 8, 62, 62, 65, 80, 96, 96, 96, 109, 109, 122, 122, 135, 138, 176, 184, 186, 188, 188, 193, 193, 196, 196]}, "(0, 0, ζ)": {"ζ = 0": [0, 0, 0, 29, 29, 48, 48, 58, 58, 78, 78, 99, 115, 136, 160, 182, 182, 185, 185, 186, 186, 200, 206, 252], "ζ = 1/8*": [8, 8, 19, 29, 29, 46, 46, 59, 59, 78, 78, 98, 116, 136, 158, 182, 182, 185, 185, 186, 186, 197, 210, 251], "ζ = 1/4*": [16, 16, 29, 29, 36, 42, 42, 61, 61, 78, 78, 93, 119, 135, 154, 182, 182, 185, 185, 186, 186, 194, 216, 250], "ζ = 3/8*": [23, 23, 29, 29, 37, 37, 53, 62, 62, 78, 78, 85, 124, 134, 148, 182, 182, 185, 185, 186, 186, 192, 221, 248], "ζ = 1/2": [28, 28, 31, 31, 32, 32, 62, 62, 62, 78, 78, 78, 127, 133, 144, 182, 182, 185, 185, 186, 186, 192, 223, 248]}}, "density_of_states": {"bin_width_cm-1": 20, "percent_of_modes": [0, 1, 4, 10, 12, 15, 13, 8, 12, 14, 5, 6, 0]}, "mean_frequency_cm-1": 136, "mean_frequency_by_element_cm-1": {"Ca": 173, "Sn": 82, "Se": 121}, "debye_temperature_of_the_mean_frequency_K": 260, "widest_gap_cm-1": 0, "zero_point_energy_meV_per_atom": 25.2, "vibrational_free_energy_meV_per_atom": {"50 K": 24, "100 K": 20, "200 K": -3, "298 K": -38, "600 K": -187, "1000 K": -444}, "vibrational_entropy_J_per_K_mol_atoms": {"50 K": 4.7, "100 K": 14.3, "200 K": 28.8, "298 K": 38.1, "600 K": 55.2, "1000 K": 67.9}, "isochoric_heat_capacity_J_per_K_mol_atoms": {"50 K": 9.4, "100 K": 18.1, "200 K": 22.9, "298 K": 24.0, "600 K": 24.7, "1000 K": 24.9}, "isochoric_specific_heat_at_298_K_J_per_g_K": 0.346, "mean_on_site_force_constant_N_per_m": {"Ca": 75, "Sn": 55, "Se": 75}, "rms_displacement_along_one_axis_at_298_K_Å": null, "rms_displacement_along_one_axis_at_0_K_Å": null, "rms_displacement_by_axis_at_298_K_Å": null}, "ground_state": {"method": "r²SCAN+rVV10", "program": "dft", "energy_above_hull_meV_per_atom": 22, "magnetic_order": "none"}, "notes_on_the_results": {"notes": ["The zone's boundary is listed only where a wave doubles the cell. The softest mode there has 73% of its kinetic energy on Se and 27% on Sn, and moves the atoms mostly perpendicular to c. Se moves furthest.", "The spectrum has no gap wider than 6 cm⁻¹.", "A mode at Γ or on the zone's boundary is too soft, beside the calculation's noise, to be sure of its frequency or that it's real, so the displacements are unsettled and may be far off, and the sums at 50 to 200 K are less sure than the rest.", "The remaining notes are on the crystal's structure and ground state.", "In r²SCAN+rVV10, a gap as narrow as this crystal's is often half the real one, or less."]}, "run_times": {"this_property": ["r²SCAN+rVV10 single point (8 atoms, 128 k-points): 12 s on 4 vCPUs (AMD EPYC).", "r²SCAN+rVV10 single point, 40 runs: from 7 s (8 atoms, 128 k-points) to 37 s (32 atoms, 32 k-points) on 16 vCPUs (AMD EPYC), summing to 11 min.", "r²SCAN DFPT permittivity and Born charges with their ground state (8 atoms, 196 k-points, 1,280-point k-mesh for the density and further k-points of its own for the field's response): 5.0 min on 4 vCPUs (AMD EPYC 9R45).", "phonopy, phonon spectrum and thermal properties from given force constants (8 atoms): 2 s on 4 vCPUs (Intel Xeon).", "phonopy, phonon density of states from given force constants (8 atoms): 2 s on 4 vCPUs (AMD EPYC).", "phonopy, phonon dispersion from given force constants (8 atoms): 1 s on 4 vCPUs (Intel Xeon).", "Together these used 3.3 vCPU-hours."]}}